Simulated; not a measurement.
{"formula": "Sr4Sb6O19", "space_group": "I23", "property": "phonon spectrum", "method": {"name": "harmonic phonons by finite displacements in r²SCAN", "program": "The DFT code for the forces and phonopy 4.13 for the interpolation, with our own scripts for the force constants and sums", "known_error": "In our tests of r²SCAN on insulators without moments, the highest optical frequency at Γ, without any longitudinal shift, was typically 1.3% from the measured one (91 crystals) and the entropy at 298 K 1.2% (62), with nine in ten within about 6 and 4%, but one soft polar mode was 30% too low."}, "notes": ["The force constants are from frozen waves at 3 distinct wavevectors, on a superlattice that is at least 16 Å across.", "The LO–TO splitting is from Born charges and ε∞ found by perturbation theory with r²SCAN.", "The sums over the modes are given whether or not the crystal survives to each temperature, and leave out anharmonicity and thermal expansion.", "An instability between the calculated wavevectors could be missed, as could a weak one to a uniform strain.", "The Debye temperature is that of a Debye spectrum with the same mean frequency, and can lie far from the usual one, which rests on the sound waves.", "The dispersion's lines are in the reciprocal axes of the conventional cell, and run from Γ up to the wave that doubles the primitive cell. A point with * is interpolated, which is least sure for the lowest branches, and can make a real mode imaginary. At ζ = 0 the longitudinal modes have their shift for that direction.", "The values leave out spin–orbit coupling.", "The remaining notes are on the crystal's structure and ground state.", "The gap in r²SCAN is typically 20 to 30% too narrow, by our tests."], "values": {"has_imaginary_modes": false, "highest_frequency_cm-1": 798, "optical_frequencies_at_gamma_cm-1": [79, 79, 79, 92, 92, 92, 109, 109, 109, 124, 124, 130, 130, 130, 139, 158, 158, 158, 185, 192, 192, 192, 199, 199, 199, 207, 207, 207, 235, 276, 276, 276, 297, 297, 297, 306, 306, 338, 338, 350, 350, 350, 359, 359, 359, 373, 373, 373, 435, 435, 435, 454, 466, 466, 466, 482, 482, 482, 487, 487, 541, 541, 541, 557, 557, 557, 576, 584, 584, 584, 606, 606, 639, 662, 662, 662, 705, 705, 705, 770, 770, 770, 782, 782], "frequencies_at_zone_boundary_cm-1": {"N": [45, 62, 72, 79, 86, 87, 92, 100, 100, 112, 113, 124, 128, 131, 135, 137, 143, 145, 149, 162, 168, 177, 182, 187, 188, 195, 199, 204, 206, 212, 230, 249, 251, 263, 283, 287, 297, 298, 306, 307, 324, 333, 345, 350, 352, 359, 363, 372, 386, 387, 406, 436, 440, 442, 456, 457, 459, 465, 468, 479, 483, 494, 502, 534, 537, 539, 552, 570, 580, 581, 589, 602, 606, 608, 609, 650, 650, 668, 695, 698, 706, 745, 757, 769, 773, 788, 790], "H": [67, 67, 67, 80, 80, 80, 102, 102, 102, 120, 120, 120, 131, 131, 133, 133, 133, 155, 155, 155, 176, 176, 176, 182, 192, 192, 192, 224, 224, 224, 234, 234, 264, 264, 282, 282, 282, 302, 302, 302, 324, 345, 345, 345, 358, 358, 358, 374, 374, 374, 384, 442, 442, 442, 463, 463, 466, 466, 466, 480, 480, 480, 525, 542, 542, 542, 557, 557, 557, 597, 597, 597, 606, 606, 615, 656, 656, 656, 705, 705, 705, 742, 742, 773, 773, 773, 798]}, "dispersion_cm-1": {"(ζ, 0, 0)": {"ζ = 0": [0, 0, 0, 79, 79, 80, 92, 92, 98, 109, 109, 110, 124, 124, 130, 130, 131, 139, 158, 158, 162, 185, 192, 192, 199, 199, 199, 207, 207, 207, 210, 235, 276, 276, 276, 297, 297, 300, 306, 306, 338, 338, 350, 350, 353, 359, 359, 366, 373, 373, 415, 435, 435, 443, 454, 466, 466, 466, 482, 482, 484, 487, 487, 541, 541, 547, 557, 557, 576, 579, 584, 584, 602, 606, 606, 639, 662, 662, 705, 705, 705, 738, 770, 770, 777, 782, 782], "ζ = 1/2*": [42, 49, 76, 79, 82, 86, 96, 102, 103, 107, 107, 120, 121, 127, 129, 136, 144, 152, 156, 163, 163, 182, 183, 186, 191, 192, 196, 208, 211, 213, 218, 244, 264, 273, 277, 285, 298, 302, 303, 312, 317, 338, 346, 350, 353, 360, 362, 373, 377, 384, 399, 439, 439, 440, 458, 459, 464, 466, 471, 479, 481, 489, 504, 533, 540, 545, 558, 569, 570, 585, 589, 595, 603, 605, 611, 643, 660, 667, 697, 704, 706, 738, 758, 771, 773, 778, 796], "ζ = 1": [67, 67, 67, 80, 80, 80, 102, 102, 102, 120, 120, 120, 131, 131, 133, 133, 133, 155, 155, 155, 176, 176, 176, 182, 192, 192, 192, 224, 224, 224, 234, 234, 264, 264, 282, 282, 282, 302, 302, 302, 324, 345, 345, 345, 358, 358, 358, 374, 374, 374, 384, 442, 442, 442, 463, 463, 466, 466, 466, 480, 480, 480, 525, 542, 542, 542, 557, 557, 557, 597, 597, 597, 606, 606, 615, 656, 656, 656, 705, 705, 705, 742, 742, 773, 773, 773, 798]}, "(ζ, ζ, 0)": {"ζ = 0": [0, 0, 0, 79, 79, 80, 92, 92, 98, 109, 109, 110, 124, 124, 130, 130, 131, 139, 158, 158, 162, 185, 192, 192, 199, 199, 199, 207, 207, 207, 210, 235, 276, 276, 276, 297, 297, 300, 306, 306, 338, 338, 350, 350, 353, 359, 359, 366, 373, 373, 415, 435, 435, 443, 454, 466, 466, 466, 482, 482, 484, 487, 487, 541, 541, 547, 557, 557, 576, 579, 584, 584, 602, 606, 606, 639, 662, 662, 705, 705, 705, 738, 770, 770, 777, 782, 782], "ζ = 1/4*": [29, 46, 62, 74, 86, 90, 91, 93, 97, 102, 115, 118, 123, 124, 127, 133, 137, 151, 156, 157, 162, 185, 187, 191, 196, 198, 200, 201, 207, 208, 214, 241, 267, 279, 280, 284, 297, 299, 303, 309, 329, 337, 347, 350, 354, 356, 362, 370, 377, 382, 411, 436, 438, 441, 456, 462, 463, 465, 474, 480, 482, 492, 495, 536, 540, 544, 554, 566, 576, 582, 587, 592, 603, 607, 608, 641, 660, 665, 700, 702, 706, 741, 764, 771, 772, 786, 787], "ζ = 1/2": [45, 62, 72, 79, 86, 87, 92, 100, 100, 112, 113, 124, 128, 131, 135, 137, 143, 145, 149, 162, 168, 177, 182, 187, 188, 195, 199, 204, 206, 212, 230, 249, 251, 263, 283, 287, 297, 298, 306, 307, 324, 333, 345, 350, 352, 359, 363, 372, 386, 387, 406, 436, 440, 442, 456, 457, 459, 465, 468, 479, 483, 494, 502, 534, 537, 539, 552, 570, 580, 581, 589, 602, 606, 608, 609, 650, 650, 668, 695, 698, 706, 745, 757, 769, 773, 788, 790]}, "(ζ, ζ, ζ)": {"ζ = 0": [0, 0, 0, 79, 79, 80, 92, 92, 98, 109, 109, 110, 124, 124, 130, 130, 131, 139, 158, 158, 162, 185, 192, 192, 199, 199, 199, 207, 207, 207, 210, 235, 276, 276, 276, 297, 297, 300, 306, 306, 338, 338, 350, 350, 353, 359, 359, 366, 373, 373, 415, 435, 435, 443, 454, 466, 466, 466, 482, 482, 484, 487, 487, 541, 541, 547, 557, 557, 576, 579, 584, 584, 602, 606, 606, 639, 662, 662, 705, 705, 705, 738, 770, 770, 777, 782, 782], "ζ = 1/2*": [77, 77, 77, 78, 85, 86, 86, 86, 115, 118, 118, 118, 132, 135, 135, 135, 135, 146, 146, 146, 170, 183, 183, 183, 200, 200, 200, 202, 203, 208, 247, 247, 247, 267, 267, 267, 293, 303, 319, 319, 319, 319, 352, 352, 352, 360, 360, 360, 400, 400, 400, 441, 441, 441, 454, 457, 457, 464, 464, 464, 497, 497, 497, 538, 542, 547, 547, 547, 582, 582, 582, 609, 609, 609, 615, 656, 656, 656, 694, 695, 701, 757, 757, 757, 785, 785, 785], "ζ = 1": [67, 67, 67, 80, 80, 80, 102, 102, 102, 120, 120, 120, 131, 131, 133, 133, 133, 155, 155, 155, 176, 176, 176, 182, 192, 192, 192, 224, 224, 224, 234, 234, 264, 264, 282, 282, 282, 302, 302, 302, 324, 345, 345, 345, 358, 358, 358, 374, 374, 374, 384, 442, 442, 442, 463, 463, 466, 466, 466, 480, 480, 480, 525, 542, 542, 542, 557, 557, 557, 597, 597, 597, 606, 606, 615, 656, 656, 656, 705, 705, 705, 742, 742, 773, 773, 773, 798]}}, "density_of_states": {"bin_width_cm-1": 40, "percent_of_modes": [0, 4, 9, 9, 8, 5, 4, 6, 7, 5, 2, 9, 4, 5, 5, 4, 3, 3, 2, 5]}, "mean_frequency_cm-1": 368, "mean_frequency_by_element_cm-1": {"Sr": 121, "Sb": 245, "O": 459}, "debye_temperature_of_the_mean_frequency_K": 706, "widest_gap_cm-1": 31, "branch_groups": [{"branches": 51, "range_cm-1": [0, 415], "kinetic_energy_percent": {"O": 47, "Sb": 30, "Sr": 23}}, {"branches": 3, "range_cm-1": [435, 443], "kinetic_energy_percent": {"O": 91}}, {"branches": 9, "range_cm-1": [454, 525], "kinetic_energy_percent": {"O": 89, "Sb": 11}}, {"branches": 12, "range_cm-1": [533, 615], "kinetic_energy_percent": {"O": 92}}, {"branches": 3, "range_cm-1": [639, 668], "kinetic_energy_percent": {"O": 97}}, {"branches": 3, "range_cm-1": [694, 706], "kinetic_energy_percent": {"O": 95}}, {"branches": 6, "range_cm-1": [737, 798], "kinetic_energy_percent": {"O": 95}}], "zero_point_energy_meV_per_atom": 68.5, "vibrational_free_energy_meV_per_atom": {"50 K": 68, "100 K": 67, "200 K": 57, "298 K": 41, "600 K": -46, "1000 K": -216}, "vibrational_entropy_J_per_K_mol_atoms": {"50 K": 1.5, "100 K": 5.2, "200 K": 12.9, "298 K": 19.6, "600 K": 34.4, "1000 K": 46.5}, "isochoric_heat_capacity_J_per_K_mol_atoms": {"50 K": 3.2, "100 K": 7.9, "200 K": 14.8, "298 K": 18.7, "600 K": 23.0, "1000 K": 24.2}, "isochoric_specific_heat_at_298_K_J_per_g_K": 0.392, "mean_on_site_force_constant_N_per_m": {"Sr": 93, "Sb": 608, "O": 232}, "rms_displacement_along_one_axis_at_298_K_Å": {"Sr": 0.095, "Sb": 0.06, "O": 0.085}, "rms_displacement_along_one_axis_at_0_K_Å": {"Sr": 0.043, "Sb": 0.029, "O": 0.055}}, "structure": {"cell": {"a": 9.382}, "sites": [["Sr", "8c", 0.147, 0.147, 0.147], ["Sb", "12e", 0.162, 0.5, 0], ["O", "2a", 0, 0, 0], ["O", "12d", 0.3599, 0, 0], ["O", "24f", 0.0108, 0.2885, 0.6657]], "relaxed_in": "r²SCAN", "starting_structure": "a calculated one from the Alexandria database"}, "ground_state": {"method": "r²SCAN", "program": "dft", "energy_above_hull_meV_per_atom": 32, "magnetic_order": "none"}, "notes_on_the_results": {"notes": ["The optical frequencies at Γ are without the shift of the longitudinal modes, which takes none above the highest.", "The zone's boundary is listed only where a wave doubles the cell. The softest mode there has 49% of its kinetic energy on Sb, 27% on O and 23% on Sr. O moves furthest."]}, "run_times": {"this_property": ["r²SCAN single point (29 atoms, 4×4×4 k-mesh): 20 s on 4 vCPUs (AMD EPYC).", "r²SCAN single point, 68 runs: from 14 s (29 atoms, 4×4×4 k-mesh) to 90 s (58 atoms, 32 k-points) on 16 vCPUs, summing to 44 min.", "r²SCAN DFPT permittivity and Born charges with their ground state (29 atoms, 32 k-points, further k-points of its own for the field's response): 17 s on 16 vCPUs (AMD EPYC).", "phonopy, phonon spectrum and thermal properties from given force constants (29 atoms): 5 s on 4 vCPUs (AMD EPYC).", "phonopy, phonon density of states from given force constants (29 atoms): 2 s on 4 vCPUs (AMD EPYC).", "phonopy, phonon dispersion from given force constants (29 atoms): 2 s on 4 vCPUs (AMD EPYC).", "Together these used 12 vCPU-hours."]}}